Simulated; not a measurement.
{"step": "Al(CH3CH(CH2)CH3)3Cl* + Ir(CO)3* → Al(CH3CH(CH2)CH3)2Cl* + Ir(CH3CH(CH2)CH3)(CO)3*", "abbreviations": {"CH3CH(CH2)CH3": "isobutyl, C4H9"}, "face": "IrAl(110)", "about": "Part of a network of reactions for the thermal atomic layer deposition of IrAl on itself. The slab was cut from the crystal at rev-vdW-DF2's lattice (a = 3.006 Å), and is 6.5 Å thick, with its lowest 50% of atoms held and Al and Ir outermost. In rev-vdW-DF2 it had the lowest surface energy, by only 1 to 3%, of 8 endings of 5 low-index faces that aren't polar, each in its smallest cell, at chemical potentials midway between those of the film's equilibria with its two neighbouring solids. In rev-vdW-DF2's tests of this slab with Cl, CO and an adatom, a finer k-mesh than the energies' moved an energy of adsorption by up to 0.04 eV (2.2%), a wider cell (where the site was the same) by 0.02 eV (1.0%), and more held layers by 0.08 eV (4.1%), where the percentages are of those energies' mean size.", "method": "Plane-wave PAW DFT in our DFT code. rev-vdW-DF2 made the structures and vibrations, from starts that learned potentials proposed, and r²SCAN+rVV10, optB88-vdW and RPBE are single points on those structures. optB88-vdW is close kin to rev-vdW-DF2, so their agreement shows little, and RPBE has no dispersion, so it binds large fragments too weakly. A star marks what is adsorbed. Each fragment is alone in its cell on a clean face, where a film that grows is crowded and rough. Energies are electronic, with no zero-point energy unless they say so. The slab is Al56Ir56, with its lowest 56 atoms held, in a cell of 1.79 nm² by 27.5 Å, with a dipole correction. Its k-mesh is 2×2 shifted for structures and 2×2 shifted for energies, which are extrapolated from a Gaussian smearing of 0.2 eV. Each energy had a search for lower electronic states. rev-vdW-DF2's also tested for a magnet, and the other methods have spin only where it found one. Wavenumbers are with the slab held still, so by the reduced mass the stretch of a bond to one of its atoms is too low, by up to about half where that atom is much the lighter. Reactants and products are each at their lowest found, and apart, from runs that aren't among those timed here. Atoms count as bonded within 1.22 times the sum of their covalent radii plus 0.1 Å, and hollows of different stacking aren't told apart.", "search": "The learned potential PET-MAD began 18 scans and 40 guesses with the bonds half made, and refined the lowest, which it also tried at 24 other places. Another learned potential climbed from 32 copies of the lowest tops. A second search began from a low pose of Al(CH3CH(CH2)CH3)3Cl* that DFT had relaxed. DFT tried 3 of the lowest paths, and a lower one may exist. Moves between sites and conformers are taken to be faster than the step. One calculator jumped between all these structures, which is the likely cause of any warning on its trajectory's energy.", "known_errors": ["Against 15 barriers of small molecules on Ru, Rh, Ir and NiAl, derived from measurements (three are those of functionals that match molecular beams, one of them RPBE), the mean absolute error was 0.41 eV (46% of the mean size) in rev-vdW-DF2, 0.50 (55%) in r²SCAN+rVV10, 0.35 (39%) in optB88-vdW and 0.16 (18%) in RPBE. On average rev-vdW-DF2 put the 7 from the gas 0.56 eV (77%) too low, the 5 splittings on the surface 0.29 eV (31%) too low and the 3 recombinations 0.28 eV (22%) too high. In rev-vdW-DF2, 29 differences between them of over 0.2 eV (0.87 on average) were 58% off, and 86% had the right sign. So rev-vdW-DF2 missed our pass mark (0.2 eV and 25%, with differences under 50% off and 85% right in sign). RPBE met it. Trends between faces are barely tested. No measured case had a halogen, a precursor or a large ligand, or was on Mo or a silicide.", "In all 26 whole reactions that were checked against tabulated enthalpies (of metal halides, carbonyls and RuO₄), all four methods put the way from the gaseous precursor to the film too far uphill, by a mean 1.6 to 1.9 eV a molecule (47% to 57% of the mean size). Their spread doesn't show this error, and how it's shared among the steps is unknown.", "A random 162 steps were searched again on PET-MAD alone, about three times as hard and from another seed. In rev-vdW-DF2 its top was over 0.1 eV lower (about 14% of a typical barrier) in 24, and that much higher in 11. Only 10 of the lower ones were converged saddles that lead to the products, and those were at most 0.5 eV lower.", "As a test of the program alone, VASP made r²SCAN+rVV10 single points on the same structures for 1099 steps of smaller fragments without spin. Its barriers differed from our DFT code's by a mean 0.004 eV (0.6% of their mean size), and by at most 0.03."], "outcome": "The top is a saddle that was converged on DFT's forces, with a negative curvature along its mode. DFT relaxations from its two sides gave the structures before and after it. Those could stop at 0.05 eV/Å, so either may be a shelf and no true minimum.", "top_above_the_reactants_eV": {"r²SCAN+rVV10": 1.58, "optB88-vdW": 1.3, "RPBE": 1.51}, "rates": {"about": "By transition-state theory, at kT/h over the highest in free energy of the top and the two sides, with no tunnelling, diffusion or count of equivalent paths. Where two fragments meet, a constant is per site, and is to be multiplied by both coverages. The adsorbate's atoms vibrate harmonically on a rigid slab, with imaginary modes and those under 50 cm⁻¹ raised to that, which understates the entropy of what is loosely bound.", "°C": [200, 300, 400], "forward": {"rev-vdW-DF2_zero_point_change_to_the_top_eV": -0.07, "rev-vdW-DF2_prefactor_over_the_top_at_300_°C_per_s": "3.9e+11", "log10_rate_constant_per_s": {"rev-vdW-DF2": [-2.6, -0.1, 1.6], "r²SCAN+rVV10": [-4.5, -1.7, 0.3], "optB88-vdW": [-1.5, 0.8, 2.4], "RPBE": [-3.8, -1.1, 0.8], "range": [3.0, 2.5, 2.1], "range_without_RPBE": [3.0, 2.5, 2.1]}}, "backward": {"rev-vdW-DF2_zero_point_change_to_the_top_eV": 0.06, "rev-vdW-DF2_prefactor_over_the_top_at_300_°C_per_s": "5.3e+12", "log10_rate_constant_per_s": {"rev-vdW-DF2": [-15.7, -10.8, -7.3], "r²SCAN+rVV10": [-20.7, -14.9, -10.8], "optB88-vdW": [-13.2, -8.7, -5.5], "RPBE": [-11.4, -7.2, -4.2], "range": [9.3, 7.7, 6.6], "range_without_RPBE": [7.5, 6.2, 5.3]}}}, "in_rev-vdW-DF2": {"apart": {"Al(CH3CH(CH2)CH3)3Cl*": "C to 1 Ir; Cl to 1 Ir", "Ir(CO)3*": "Ir to 2 Al and 2 Ir; C to 1 Ir (×2)", "Al(CH3CH(CH2)CH3)2Cl*": "Al to 1 Al and 1 Ir; Cl to 1 Al and 1 Ir", "Ir(CH3CH(CH2)CH3)(CO)3*": "Ir to 1 Al and 2 Ir; C to 1 Ir (×2)"}, "along_the_path": {"before": {"eV_against_the_top_on_the_structures_mesh": -0.85, "parting_Al1–C2_Å": 2.05, "forming_C2–Ir42_Å": 4.09, "bonded": "H to 1 Ir; Cl to 1 Al; Ir to 1 Al and 2 Ir; C to 1 Ir; C to 1 Al and 1 Ir; O to 1 Al"}, "top": {"eV_against_the_top_on_the_structures_mesh": 0.0, "parting_Al1–C2_Å": 2.3, "forming_C2–Ir42_Å": 2.65, "bonded": "Cl to 1 Al; Ir to 1 Al and 2 Ir; C to 1 Ir; C to 1 Al and 1 Ir; O to 1 Al"}, "after": {"eV_against_the_top_on_the_structures_mesh": -0.34, "parting_Al1–C2_Å": 4.07, "forming_C2–Ir42_Å": 2.25, "bonded": "Cl to 1 Al; Ir to 1 Al and 2 Ir; C to 1 Ir; C to 1 Al and 1 Ir; O to 1 Al"}}, "at_the_top": {"bonds_to_the_slab_Å": {"Cl41–Al(s)": [2.44], "Ir42–Al(s)": [2.76], "Ir42–Ir(s)": [2.82, 3.0], "C43–Ir(s)": [2.04], "C47–Ir(s)": [1.99], "C47–Al(s)": [2.47], "O48–Al(s)": [2.02]}, "own_bonds_Å": {"Al1–C2": 2.3, "C2–C5": 1.52, "C5–H6": 1.16, "C5–C7": 1.53, "C5–C11": 1.53, "Al1–C15": 1.98, "C15–C18": 1.53, "C18–C20": 1.53, "C18–C24": 1.53, "Al1–C28": 1.99, "C28–C31": 1.54, "C31–C33": 1.53, "C31–C37": 1.53, "Al1–Cl41": 2.36, "Ir42–C43": 2.05, "C43–O44": 1.19, "Ir42–C45": 1.86, "C45–O46": 1.16, "Ir42–C47": 1.96, "C47–O48": 1.26}, "bader_charge_e": -1.5, "bader_charges_e": {"Al1": 2.22, "C2": -0.55, "C5": 0.07, "C7": 0.01, "C11": 0.02, "C15": -0.68, "C18": 0.08, "C20": 0.02, "C24": 0.03, "C28": -0.66, "C31": 0.09, "C33": 0.02, "C37": 0.02, "Cl41": -0.85, "Ir42": 0.24, "C43": 0.77, "O44": -1.11, "C45": 0.94, "O46": -1.1, "C47": 0.52, "O48": -1.25}, "work_function_eV": {"clean": 5.18, "with_it": 5.17}, "d_band_centre_of_the_bonded_atoms_when_clean_eV": -1.7, "largest_move_of_a_slab_atom_Å": 0.37, "wavenumbers_cm-1": "366i 17 37 38 43 46 55 58 69 74 74 87 90 92 95 103 109 112 117 131 148 151 153 167 176 180 196 220 238 241 244 257 262 271 275 284 324 329 336 351 363 378 387 405 406 430 434 440 456 480 484 502 510 545 549 586 623 649 680 719 737 788 797 805 868 882 886 899 928 937 942 943 945 949 985 1004 1016 1052 1070 1128 1142 1144 1151 1164 1166 1184 1190 1207 1230 1278 1297 1299 1300 1322 1340 1340 1350 1355 1363 1367 1369 1393 1412 1419 1425 1426 1434 1437 1440 1441 1443 1444 1446 1454 1456 1737 1991 2227 2762 2834 2836 2867 2870 2886 2901 2916 2924 2928 2929 2933 2946 2959 2975 2985 2987 2988 2991 2996 2998 2999 3004 3008 3019 3037", "structure_Å": "Al1 0.00 0.00 3.82; C2 0.82 1.96 2.93; H3 0.23 2.26 3.81; H4 0.30 1.49 2.07; C5 2.34 2.07 2.92; H6 2.62 2.23 1.82; C7 3.13 0.83 3.34; H8 4.20 0.98 3.13; H9 3.03 0.63 4.42; H10 2.81 -0.08 2.80; C11 2.88 3.29 3.67; H12 3.98 3.32 3.61; H13 2.59 3.26 4.73; H14 2.49 4.23 3.25; C15 -1.92 -0.22 3.40; H16 -2.01 -0.68 2.39; H17 -2.20 -1.04 4.10; C18 -2.95 0.91 3.55; H19 -2.86 1.59 2.67; C20 -4.38 0.36 3.55; H21 -4.56 -0.31 2.68; H22 -4.56 -0.25 4.45; H23 -5.14 1.16 3.51; C24 -2.74 1.76 4.81; H25 -1.75 2.25 4.81; H26 -3.50 2.55 4.89; H27 -2.79 1.13 5.71; C28 0.59 0.04 5.72; H29 1.44 0.74 5.84; H30 -0.27 0.56 6.18; C31 0.87 -1.25 6.51; H32 0.92 -0.97 7.59; C33 -0.27 -2.26 6.37; H34 -0.11 -3.13 7.02; H35 -1.24 -1.81 6.64; H36 -0.35 -2.63 5.34; C37 2.21 -1.88 6.14; H38 3.04 -1.17 6.30; H39 2.41 -2.77 6.76; H40 2.23 -2.19 5.09; Cl41 0.82 -1.91 2.71; Ir42 -0.10 4.35 2.27; C43 -2.13 4.24 1.96; O44 -3.02 4.36 2.75; C45 -0.11 4.63 4.11; O46 -0.09 4.82 5.25; C47 0.15 6.20 1.70; O48 0.22 7.37 2.16; Al(s) 0.54 -2.20 0.31; Al(s) 0.56 2.96 -0.02; Ir(s) 0.57 5.61 -0.16; Ir(s) -1.95 3.88 -0.04; Al(s) 0.52 8.25 0.37"}}, "notes": ["Whatever has over nine atoms other than H is in a wider cell than the rest. Each energy is taken against its own cell's clean slab."], "doubts": ["Some of these results are doubtful; see the notes after them."], "notes_on_the_results": {"doubts": ["Al(CH3CH(CH2)CH3)3Cl* is 0.13 eV higher in rev-vdW-DF2 in the lowest pose found with no bond past the usual limit."]}, "run_times": ["a search for a fragment's poses with the learned potential PET-MAD (153 atoms): 1,688 s on 16 vCPUs (Intel Xeon).", "a search for a step's saddles with the learned potential PET-MAD, 2 runs (160 atoms): 4,080 to 5,372 s each on 16 vCPUs (AMD EPYC, Intel Xeon).", "rev-vdW-DF2 search for a saddle and its ends in our DFT code, with the learned potential PET-MAD choosing the steps, 3 runs (160 atoms): 2,371 to 8,535 s each on 16 vCPUs (Intel Xeon).", "rev-vdW-DF2 relaxation of a slab in our DFT code (112 atoms): 81 s on 16 vCPUs (AMD EPYC).", "rev-vdW-DF2 single point on a slab in our DFT code, with a search for lower electronic states, 3 runs (112 to 160 atoms): 55 to 589 s each on 16 vCPUs (AMD EPYC, Intel Xeon).", "r²SCAN+rVV10 single point on a slab in our DFT code, with a search for lower electronic states, 2 runs (112 to 160 atoms): 202 to 537 s each on 16 vCPUs (AMD EPYC, Intel Xeon).", "optB88-vdW single point on a slab in our DFT code, with a search for lower electronic states, 2 runs (112 to 160 atoms): 75 to 88 s each on 16 vCPUs (AMD EPYC).", "RPBE single point on a slab in our DFT code, with a search for lower electronic states, 2 runs (112 to 160 atoms): 48 to 52 s each on 16 vCPUs (AMD EPYC).", "searches for saddles and their ends with a learned potential, and not DFT (160 atoms): 42 s on one shared H100.", "rev-vdW-DF2 force constants of an adsorbate by finite differences in our DFT code, 8 runs (160 atoms): 1,200 to 3,166 s each on 16 vCPUs (AMD EPYC, Intel Xeon)."]}